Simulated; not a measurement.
{"formula": "Dy4MgRh", "space_group": "F-43m", "property": "plasma frequency and Fermi velocity", "method": {"name": "r²SCAN", "program": "Our DFT code and BoltzTraP2 26.3.1", "known_error": "In our tests on 28 metals, its plasma frequencies missed the measured ones by 13% in the median and were mostly too high, most of all in the magnets Fe and FeSn, at 1.7 and 2.6 times the measured."}, "notes": ["BoltzTraP2 interpolated the bands from 220 irreducible k-points. The sums over the Fermi surface are at 300 K, without spin–orbit coupling. The plasma frequency is Drude's, unscreened. All electrons are taken to have one mean free path λ, which isn't calculated. Correlations that make electrons heavier are left out.", "The remaining notes are on the crystal's structure and ground state.", "Dy is calculated as trivalent, with its 4f electrons held in the core, so their moment and levels are left out. Its PAW file is pslibrary's, regenerated with an added f projector that was set by agreement with VASP."], "values": {"plasma_frequency_eV": 1.39, "rms_fermi_velocity_1e5_m_per_s": 1.49, "resistivity_times_mean_free_path_1e-16_ohm_m2": 41.4}, "structure": {"cell": {"a": 13.66}, "sites": [["Dy", "16e", 0.0962, 0.0962, 0.0962], ["Dy", "24f", 0.3143, 0, 0], ["Dy", "24g", 0.5626, 0.25, 0.25], ["Mg", "16e", 0.3291, 0.3291, 0.3291], ["Rh", "16e", 0.8918, 0.8918, 0.8918]], "relaxed_in": "r²SCAN", "starting_structure": "a calculated one from the Materials Project"}, "ground_state": {"method": "r²SCAN", "program": "our DFT code", "energy_above_hull_meV_per_atom": 0, "magnetic_order_without_4f_moments": "none"}, "notes_on_the_results": {"notes": ["On their own k-mesh, these sums have 0.89 states per eV and atom at the Fermi level."]}, "run_times": {"this_property": ["Our DFT code, r²SCAN single point with band energies, 9 runs (24 atoms, 4×4×4 k-mesh): from 15 s (bands at 10 k-points) to 4.5 min (bands at 220 k-points) on 16 vCPUs, summing to 16 min.", "BoltzTraP2, band interpolation and Boltzmann transport, 5 runs (24 atoms, 13 bands): from 3 s (10 irreducible k-points) to 9 s (220 irreducible k-points) on 4 vCPUs (AMD EPYC), summing to 24 s.", "Together these used 4.3 vCPU-hours."]}}